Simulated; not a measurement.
{"formula": "Sr2LaTaO6", "space_group": "P2_1/c", "property": "Seebeck coefficient against doping and temperature", "of": {"carriers": "holes"}, "method": {"name": "Boltzmann equation at a constant relaxation time, on HSE06's bands with spin–orbit coupling, as our own script fitted them to its levels and r²SCAN's", "program": "The DFT code and BoltzTraP2 26.3.1", "known_error": "In our only tests with gaps over 1 eV in r²SCAN, on three oxides and TiCoSb, whose gaps reach 2.2 eV, it fell short of all 14 measured coefficients, typically by a third. Our checks add no k-points between the lines that a note describes, so a value can occasionally be off by several times what they show, above all where many bands cross near an edge, as in a supercell."}, "notes": ["Each mass is that of one parabolic band with as many holes and the same conductivity or Seebeck coefficient.", "The values without an axis are for grains of all orientations side by side. In so low a symmetry the axes are the conductivity's principal ones, which are found anew at each doping and temperature.", "While one sign of carrier conducts, the coefficient depends on how the relaxation time changes with energy, and not on its length. The second set of values has scattering in proportion to the density of states, which in doped crystals missed measurements by more, nearly always falling short, and sometimes had the wrong sign.", "Doping only moves the Fermi level in the static crystal's bands, which is crude at 10²¹ per cm³. Phonon drag and polarons are left out, and whether the crystal can be so doped or so heated isn't calculated.", "The remaining notes are on the crystal's structure and ground state.", "In a wide-gap oxide of Ti, V, Nb, Ta, Mo or W, the gap in r²SCAN is typically 0 to 15% below the measured edge of absorption, by our tests."], "caution": "Some of these results are doubtful; see the notes after them.", "structure": {"cell": {"a": 5.889, "b": 6.069, "c": 10.254, "beta": 124.73}, "sites": [["Sr", "4e", 0.2606, 0.0467, 0.7475], ["La", "2a", 0, 0, 0], ["Ta", "2d", 0.5, 0, 0.5], ["O", "4e", 0.1748, 0.0415, 0.2751], ["O", "4e", 0.2741, 0.6826, 0.048], ["O", "4e", 0.3829, 0.2286, 0.0601]], "relaxed_in": "r²SCAN", "starting_structure": "a calculated one from the Alexandria database"}, "values": {"net_doping_per_cm3": [1e+18, 1e+19, 1e+20, 1e+21], "seebeck_coefficient_microvolt_per_K": {"300 K": [784, 585, 387, 189], "600 K": [829, 631, 432, 232], "900 K": [860, 662, 463, 264]}, "seebeck_coefficient_with_scattering_by_density_of_states_microvolt_per_K": {"300 K": [772, 574, 376, 183], "600 K": [827, 628, 430, 231], "900 K": [853, 654, 456, 257]}, "seebeck_coefficient_by_axis_microvolt_per_K": {"best conducting": {"300 K": [782, 583, 385, 186], "600 K": [820, 622, 423, 223], "900 K": [846, 647, 449, 249]}, "second": {"300 K": [786, 588, 390, 194], "600 K": [839, 641, 442, 243], "900 K": [873, 675, 476, 278]}, "third": {"300 K": [785, 587, 388, 191], "600 K": [838, 639, 441, 242], "900 K": [876, 677, 479, 281]}}, "conductivity_over_relaxation_time_1e18_per_ohm_m_s": {"300 K": [0.0045, 0.045, 0.45, 4.3], "600 K": [0.0036, 0.036, 0.36, 3.4], "900 K": [0.0029, 0.029, 0.29, 2.8]}, "conductivity_over_relaxation_time_by_axis_1e18_per_ohm_m_s": {"best conducting": {"300 K": [0.0074, 0.074, 0.73, 7.0], "600 K": [0.0056, 0.056, 0.56, 5.3], "900 K": [0.0043, 0.043, 0.43, 4.1]}, "second": {"300 K": [0.0034, 0.034, 0.34, 3.2], "600 K": [0.0029, 0.029, 0.28, 2.8], "900 K": [0.0025, 0.025, 0.24, 2.4]}, "third": {"300 K": [0.0027, 0.027, 0.27, 2.6], "600 K": [0.0022, 0.022, 0.22, 2.2], "900 K": [0.0019, 0.019, 0.19, 1.9]}}, "fermi_level_below_the_valence_band_top_eV": {"300 K": [-0.18, -0.12, -0.06, 0.01], "600 K": [-0.41, -0.29, -0.17, -0.04], "900 K": [-0.65, -0.47, -0.29, -0.1]}, "conductivity_mass_in_electron_masses": {"300 K": [6.3, 6.3, 6.3, 6.6], "600 K": [7.9, 7.9, 7.9, 8.2], "900 K": [9.7, 9.7, 9.7, 10]}, "seebeck_mass_in_electron_masses": {"300 K": [9.5, 9.5, 9.4, 8.7], "600 K": [6.7, 6.7, 6.7, 6.3], "900 K": [5.7, 5.7, 5.7, 5.5]}, "highest_power_factor_over_relaxation_time_1e10_W_per_m_K2_s": {"300 K": 15, "600 K": 18, "900 K": 20}, "doping_at_that_power_factor_per_cm3": {"300 K": 1e+21, "600 K": 1e+21, "900 K": 1e+21}, "seebeck_coefficient_at_that_power_factor_microvolt_per_K": {"300 K": 189, "600 K": 232, "900 K": 264}, "gap_of_these_bands_eV": 5.3}, "ground_state": {"method": "r²SCAN", "program": "dft", "energy_above_hull_meV_per_atom": 5, "magnetic_order": "none"}, "notes_on_the_results": {"notes": ["The holes are so heavy that they may hop rather than move in bands, which the calculation assumes.", "The bands are r²SCAN's, corrected by a fit to HSE06's own levels at 38 k-points. Near the edges the fit misses a point that is left out of it by about 3 meV, on average.", "The bands have a gap of 5.30 eV, against a gap of 4.28 eV in r²SCAN with spin–orbit coupling. HSE06 places f bands only roughly, so these results would be unreliable if the narrow f bands of La lay near a band edge, which this calculation doesn't tell.", "Within 0.3 eV of their top, the valence bands have maxima at the zone-boundary point k = (0.5, 0, 0) (one valley), at the zone-boundary point k = (0, 0.5, 0.5) (one valley, 0.04 eV lower), at Γ (one valley, 0.24 eV lower), at the zone-boundary point k = (0.5, 0.5, −0.5) (one valley, shared by 2 bands, 0.24 eV lower) and further off at other points. Here k is in the reciprocal axes of the conventional cell. Valleys with a barrier of under 15 meV between them count as one. Where two bands cross, the interpolation can make the crossing look like a valley.", "The sums count the calculated bands' states within 1.2 eV of the band edges, with BoltzTraP2's limit on the Fermi function's argument (fd._FD_XMAX) set to 60. For the second set, our script finds the mean squared velocity at each energy in bins of 0.005 meV, on up to eight randomly shifted k-meshes.", "BoltzTraP2 interpolated the bands from 1,202 k-points that symmetry leaves distinct, and misses further points near the edges by about 1 meV. The crystal's lattice planes lie up to 8.4 Å apart, so each k-point near a band edge was put on a line of 16 across the zone, at right angles to those planes. As a check, the sums were repeated with lines of half as many, and with a Fourier series that is smoother from one line to the next, each time with other random shifts. That changes the given tables of Seebeck coefficients and conductivities by 2% or less, with a coefficient's size taken as at least 86 μV/K and at most 500.", "The highest power factor is sought among the dopings of 10¹⁷ to 10²¹ per cm³ that give the coefficient the carriers' own sign, and leave the Fermi level within 0.5 eV of the gap. At 300, 600 and 900 K it is still rising at one of those limits."]}, "run_times": {"this_property": ["r²SCAN+SOC single point with band energies, 6 runs (20 atoms, 36 k-points): from 10 s (bands at 8 k-points) to 81 s (bands at 86 k-points) on 16 vCPUs (AMD EPYC), summing to 3.5 min.", "Gaussian-process model of a hybrid's correction to the bands, 3 runs: 1 to 3 s each on 4 vCPUs (AMD EPYC), summing to 6 s.", "HSE06+SOC single point with band energies, 3 runs (20 atoms, 18 k-points, light settings): from 79 s to 97 s (both of those: bands at 9 k-points) on 32 vCPUs (AMD EPYC), summing to 4.3 min.", "r²SCAN+SOC single point with band energies, 12 runs (20 atoms, 36 k-points): from 43 s (bands at 85 k-points) to 3.0 min (bands at 84 k-points) on 16 vCPUs (Intel Xeon), summing to 19 min.", "BoltzTraP2, band interpolation and Boltzmann transport, 3 runs (20 atoms, 24 bands): from 45 s (608 irreducible k-points) to 60 s (1,202 irreducible k-points) on 4 vCPUs (AMD EPYC), summing to 2.5 min.", "BoltzTraP2, band interpolation and search for valleys (20 atoms, 24 bands, 194 irreducible k-points): 5 s on 4 vCPUs (AMD EPYC).", "Together these used 8.5 vCPU-hours."]}}